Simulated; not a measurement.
{"formula": "YAgSiS4", "space_group": "P2_1/m", "property": "dielectric response", "method": {"name": "r²SCAN perturbation theory, at 0 K", "program": "dft", "known_error": "In our tests against measurements, in r²SCAN, electronic permittivities over 5, in transition metals' compounds, were typically 16% too high (12 crystals)."}, "notes": ["The indices and the reflectance, at normal incidence, hold well below the gap and above the vibrations, and the polarisability is by Clausius and Mossotti's relation. A single permittivity is a mean over directions, and the single index and the reflectance follow from the mean electronic permittivity. The principal indices are listed lowest first, and the birefringence is their spread.", "Tensors have x along a and y in the plane of a and b, and a Born tensor is that of the atom at its site's listed position, with a row for each direction of the field. An element's sites are numbered in the structure's order.", "The listed frequencies are harmonic, at Γ and transverse, with each degenerate set given once, and a negative one is imaginary. Stability away from Γ wasn't calculated.", "The remaining notes are on the crystal's structure and ground state.", "r²SCAN puts Cu's and Ag's filled d levels too high, so such a compound's gap is typically 0.6 to 1.1 eV too narrow, and can close."], "caution": "Some of these results are doubtful; see the notes after them.", "values": {"static_permittivity": null, "electronic_permittivity": 5.5, "ionic_permittivity": null, "refractive_index": 2.34, "principal_refractive_indices": [2.272, 2.33, 2.428], "birefringence": 0.157, "reflectance_below_the_gap": 0.162, "electronic_polarisability_Å3_per_formula_unit": 22.7, "static_permittivity_tensor": null, "electronic_permittivity_tensor": [[5.8, 0, -0.25], [0, 5.43, 0], [-0.25, 0, 5.26]], "born_charges_e": [{"site": "Ag", "mean": 1.29, "tensor": [[1.11, 0, 0.15], [0, 1.36, 0], [-0.09, 0, 1.41]]}, {"site": "Y", "mean": 3.65, "tensor": [[4.32, 0, -0.25], [0, 3.44, 0], [-0.02, 0, 3.17]]}, {"site": "Si", "mean": 2.57, "tensor": [[3.47, 0, -0.23], [0, 2.43, 0], [0.08, 0, 1.81]]}, {"site": "S1", "mean": -1.7, "tensor": [[-2.62, 0, 0.46], [0, -0.74, 0], [0.24, 0, -1.73]]}, {"site": "S2", "mean": -1.87, "tensor": [[-2.34, 0, 0.02], [0, -1.74, 0], [-0.21, 0, -1.54]]}, {"site": "S3", "mean": -1.97, "tensor": [[-1.97, -0.02, -0.08], [-0.02, -2.37, -0.01], [0, 0.15, -1.57]]}], "infrared_active_frequencies_cm-1": [-91, -15, 49, 92, 108, 149, 159, 186, 187, 196, 215, 267, 281, 304, 414, 467, 544, 576], "permittivity_that_each_adds": null, "other_optical_frequencies_cm-1": [-29, 42, 54, 85, 92, 93, 102, 115, 143, 151, 189, 214, 222, 233, 258, 282, 305, 411, 473, 544, 581], "highest_polar_longitudinal_frequency_cm-1": 604}, "structure": {"cell": {"a": 6.409, "b": 6.636, "c": 7.487, "beta": 96.02}, "sites": [["Ag", "2e", 0.1518, 0.25, 0.0191], ["Y", "2e", 0.2245, 0.25, 0.5571], ["Si", "2e", 0.7217, 0.25, 0.6896], ["S", "2e", 0.49, 0.25, 0.8631], ["S", "2e", 0.6001, 0.25, 0.4172], ["S", "4f", 0.06, 0.5043, 0.2685]], "relaxed_in": "r²SCAN", "starting_structure": "a calculated one from the Alexandria database"}, "ground_state": {"method": "r²SCAN", "program": "dft", "energy_above_hull_meV_per_atom": 56, "magnetic_order": "none"}, "notes_on_the_results": {"notes": ["The static permittivity is too unsure to count as a result. A vibration at Γ is imaginary, at 91i cm⁻¹, so in r²SCAN the crystal would distort, unless zero-point motion or heat holds it. The ions' response holds only at a minimum. Moving the atoms along the vibration at 91i cm⁻¹ would lower the space group to P2_1. From the electrons and the real vibrations alone, the static permittivity would be 8.43 along b, and from 8.61 to 12.5 in the plane of a and c, with a mean of 9.84. That leaves out a polar vibration that came out imaginary or at zero, so a real crystal's value may be far higher for a field along that vibration's dipole.", "The lowest optical vibration's kinetic energy is 72% S and 27% Y, and the highest one's 62% Si and 38% S.", "By site, the lowest vibration's kinetic energy is 56% S2, 27% Y and 14% S3.", "The structure's symmetry forbids piezoelectricity."]}, "run_times": {"this_property": ["r²SCAN DFPT Γ-point phonons, permittivity and Born charges with their ground state (14 atoms, 48 k-points, further k-points of its own for the field's response): 62 s on 16 vCPUs (Intel Xeon)."]}}